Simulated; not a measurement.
{"material": "W on AlGaN₂(0001)", "family": "contacts to nitride semiconductors", "design": {"semiconductor": "AlGaN2", "face": "(0001)", "contact": "W"}, "name": "W on AlGaN₂(0001)", "semiconductor": "AlGaN2", "semiconductor_face": "(0001)", "contact": "W", "contact_structure": "bcc", "contact_space_group": "Im-3m", "spin": "none, so any magnetic order is left out", "terminating_element": null, "segregated_element": null, "method": "Periodic cells of alternating semiconductor and contact, each with two interfaces and its own orientation of the contact, which takes the strain. The learned potential PET-MAD chose each cell's endings and arrangement. Our DFT code then relaxed all but the semiconductor's middle in r²SCAN (PAW, 480 eV). A barrier joins r²SCAN's Fermi level to the bulk's HSE06 band edges through the electrostatic potential in that middle, with spin–orbit coupling in the valence edge. It is the named face's, and the interface energy is the mean of that face's and the opposite one's. The interface energy is against the bulk semiconductor and the strained contact, whose strain energy is the learned potential's, at the chemical potentials given, which are in the middle of any range that is left free, and against the pure element for any added atoms. That with no reservoir has each cell at the potentials that favour it least, of those that the two crystals allow with the difference between the two mixed elements held as given. A relaxation has settled once its forces are under 0.12 eV/Å and the next step promises under 0.03 eV, or once they are under 0.35 eV/Å and two steps have gained under 0.03 eV.", "check_against_measurements": {"summary": "This method failed its comparison with measurements on such contacts. Against published electron barriers of 13 contacts on GaN and AlN, it was 1.16 eV off (root mean square), though studies of n-type and p-type layers differ by more than that among themselves. Within one study, the difference between two contacts was 1.00 eV off, which is worse than the 0.42 eV of predicting none. AlGaN₂, BN, most compounds and interface energies are unchecked. That comparison came before the search was made to favour stoichiometric faces, and a rerun of most of its cases was still worse than predicting none. The calculated gaps of GaN and AlN are 3.15 and 5.61 eV, against a measured 3.43 (Liu et al., MRS Proceedings) and 6.02 (Physical Review B 82, 075208, 2010). So these values are this method's, and aren't known to be a real contact's.", "properties": {}}, "notes": ["with one cell, the barrier is that of the arrangement found, and another search could give a different one", "across this face the ordered alloy is a stack of pure planes, and each face is tried with only three of its four endings, so which parent compound's layer the contact meets, and a surplus of up to a plane, needn't be a preference", "on this polar face the barrier is rough, as the potential's slope in the semiconductor's middle is followed in a straight line to the face", "every interface is clean and at 0 K; the search lets the outer 3 to 4 Å of each crystal mix, which for a reactive metal can take up most or all of the contact, as that may be only 11 Å thick", "the search is short and can miss the lowest arrangement, and the barriers have no image lowering or band bending", "the k-mesh is shifted to leave out the zone's centre, so states at a band's very edge aren't sampled; a negative barrier means that the Fermi level lies in the band, and its size is rough", "VASP supplied the band edges' small steps from the k-mesh to the true extrema, and the spin–orbit shift", "the two mixed elements' chemical potentials differ as the energies of formation of AlN and GaN do, or as nearly as the contact allows", "in choosing the cells, any more or less N than a stoichiometric face has was priced at whichever end of the semiconductor's range of chemical potentials favours it least", "AlGaN₂ is an ordered crystal, which stands for the alloy with equal parts", "the search could add or remove outer atoms, so the element that meets the contact needn't be the one that usually ends this face"], "caution": "Some of these results are doubtful; see the notes after them.", "electron_barrier_eV": 1.96, "hole_barrier_eV": 2.23, "hse06_band_gap_eV": 4.18, "interface_energy_J_per_m2": 2.06, "interface_energy_with_no_reservoir_J_per_m2": 2.79, "values_are": "means over the cells", "cells_without_a_result": 0, "barrier_standard_error_eV": 0.27, "barrier_standard_error_is": "from the 0.27 eV by which such a contact's cells usually scatter", "chemical_potentials_against_the_elements_eV": {"Al": -2.6, "Ga": -0.65, "N": -0.65, "W": 0.0}, "cells": [{"contact_face": "(110)", "contact_strains_percent": [1.3, -0.7], "area_angstrom2": 42.8, "formula": "Al20Ga25N51W35", "electron_barrier_eV": 1.96, "hole_barrier_eV": 2.23, "interface_energy_J_per_m2": 2.06, "rough_electron_barrier_at_the_opposite_face_eV": 1.72, "k_mesh": [6, 4, 1], "largest_force_eV_per_angstrom": 0.105, "relaxation_settled": true, "thickest_mixed_layer_angstrom": 0.7, "contact_atoms": 35, "contact_atoms_over_3.6_angstrom_from_the_semiconductors": 15, "structure_from_the_learned_potential": {"lattice_angstrom": [[0.0, 5.448, 0.0], [-7.864, -2.724, 0.0], [1.837, -0.866, 37.359]], "species": ["W", "W", "W", "W", "W", "W", "N", "N", "W", "W", "W", "W", "W", "N", "N", "N", "N", "N", "Ga", "Ga", "Ga", "Ga", "Ga", "N", "N", "N", "N", "N", "Al", "Al", "Al", "Al", "Al", "N", "N", "N", "N", "N", "Ga", "Ga", "Ga", "Ga", "Ga", "N", "N", "N", "N", "N", "Al", "Al", "Al", "Al", "Al", "N", "N", "N", "N", "N", "Ga", "Ga", "Ga", "Ga", "Ga", "N", "N", "N", "N", "N", "Al", "Al", "Al", "Al", "Al", "N", "N", "N", "N", "N", "Ga", "Ga", "Ga", "Ga", "Ga", "N", "N", "N", "N", "N", "Al", "Al", "Al", "Al", "Al", "N", "N", "N", "N", "N", "Ga", "Ga", "Ga", "Ga", "Ga", "N", "N", "N", "N", "W", "W", "W", "W", "W", "W", "W", "W", "W", "W", "W", "W", "W", "W", "W", "W", "W", "W", "W", "W", "W", "W", "W", "W"], "cartesian_positions_angstrom": [[-4.908, 3.657, -14.901], [-7.426, 2.606, -14.875], [-2.267, 4.433, -14.858], [-7.57, -0.089, -14.852], [-2.271, 1.708, -14.835], [-4.851, 0.909, -14.811], [-7.676, 1.141, -13.111], [-4.931, 0.983, -12.712], [-6.225, -0.537, -12.683], [-4.085, 2.793, -12.622], [-0.562, 0.362, -12.552], [-3.209, -0.048, -12.543], [-1.421, 2.868, -12.4], [-0.033, -0.001, -10.585], [-6.297, -0.063, -10.579], [-4.683, 2.734, -10.577], [-3.156, 0.018, -10.464], [-1.558, 2.746, -10.406], [-6.277, 1.787, -9.988], [-4.732, -0.924, -9.853], [-7.827, -0.926, -9.827], [-3.163, 1.822, -9.811], [-1.583, 4.576, -9.797], [-6.292, 1.813, -7.977], [-4.72, -0.91, -7.902], [-7.858, -0.916, -7.892], [-3.149, 1.818, -7.879], [-1.569, 4.547, -7.873], [-6.287, 0.011, -7.327], [-4.734, 2.721, -7.323], [-7.845, 2.716, -7.315], [-1.57, 2.72, -7.303], [-3.153, -0.001, -7.297], [-6.291, 0.006, -5.441], [-3.149, -0.001, -5.422], [-4.726, 2.723, -5.438], [0.006, -0.002, -5.433], [-1.573, 2.723, -5.425], [-7.86, -0.908, -4.756], [-4.723, -0.909, -4.755], [-6.29, 1.815, -4.75], [-1.57, 4.542, -4.754], [-3.15, 1.819, -4.754], [-7.864, -0.908, -2.798], [-4.718, -0.908, -2.798], [-6.291, 1.816, -2.798], [-1.573, 4.54, -2.798], [-3.145, 1.816, -2.798], [-6.291, 0.0, -2.226], [-3.145, 0.0, -2.226], [-4.718, 2.724, -2.226], [0.0, 0.0, -2.226], [-1.573, 2.724, -2.226], [-6.291, 0.0, -0.334], [-3.145, 0.0, -0.334], [-4.718, 2.724, -0.334], [0.0, 0.0, -0.334], [-1.573, 2.724, -0.334], [-7.864, -0.908, 0.334], [-4.718, -0.908, 0.334], [-6.291, 1.816, 0.334], [-1.573, 4.54, 0.334], [-3.145, 1.816, 0.334], [-7.864, -0.908, 2.3], [-4.718, -0.908, 2.3], [-6.291, 1.816, 2.3], [-1.573, 4.54, 2.3], [-3.145, 1.816, 2.3], [-6.291, 0.0, 2.872], [-3.145, 0.0, 2.872], [-4.718, 2.724, 2.872], [0.0, 0.0, 2.872], [-1.573, 2.724, 2.872], [-6.298, -0.003, 4.769], [-3.142, 0.001, 4.773], [-4.72, 2.724, 4.768], [-0.005, 0.006, 4.769], [-1.569, 2.724, 4.772], [-7.866, -0.909, 5.446], [-4.721, -0.904, 5.418], [-6.298, 1.816, 5.414], [-1.567, 4.537, 5.431], [-3.143, 1.822, 5.422], [-6.303, 1.815, 7.37], [-4.718, -0.901, 7.384], [-3.146, 1.826, 7.394], [-1.559, 4.529, 7.407], [0.0, 1.813, 7.437], [-4.744, 2.723, 7.924], [-3.133, 0.003, 7.923], [-6.279, 0.02, 7.96], [0.011, 5.434, 7.985], [-1.58, 2.72, 7.986], [-4.788, 2.721, 9.805], [-3.113, 0.01, 9.808], [-6.251, 0.035, 9.868], [-7.853, 2.703, 9.908], [-1.599, 2.707, 9.938], [-4.673, -0.925, 10.415], [-3.244, 1.804, 10.452], [-7.818, -0.904, 10.463], [-1.585, 4.552, 10.529], [-6.294, 1.814, 10.689], [-4.204, -1.088, 12.3], [-3.932, 1.652, 12.332], [-7.483, -0.843, 12.377], [-1.629, 4.565, 12.512], [-2.947, 3.04, 13.408], [-5.742, -0.996, 13.496], [-3.175, 0.223, 13.536], [-5.625, 1.769, 13.529], [-0.213, 3.461, 13.554], [-0.55, 0.664, 13.637], [-4.324, 3.614, 15.733], [-1.719, 1.797, 15.75], [-6.981, 2.683, 15.781], [-4.366, 0.89, 15.8], [-1.737, 4.49, 15.818], [-6.96, -0.042, 15.836], [-5.664, -0.942, 18.032], [-3.038, -0.023, 18.022], [-0.425, 0.877, 18.021], [-5.661, 1.792, 18.032], [-3.046, 2.697, 18.017], [-0.421, 3.601, 18.033], [-4.355, 3.622, 20.241], [-1.721, 4.516, 20.267], [-6.965, 2.677, 20.276], [-4.343, 0.875, 20.255], [-1.734, 1.785, 20.251], [-6.986, -0.042, 20.265]]}, "structure_relaxed_in_r2scan": {"lattice_angstrom": [[0.0, 5.448, 0.0], [-7.864, -2.724, 0.0], [1.795, -0.851, 37.374]], "species": ["W", "W", "W", "W", "W", "W", "N", "N", "W", "W", "W", "W", "W", "N", "N", "N", "N", "N", "Ga", "Ga", "Ga", "Ga", "Ga", "N", "N", "N", "N", "N", "Al", "Al", "Al", "Al", "Al", "N", "N", "N", "N", "N", "Ga", "Ga", "Ga", "Ga", "Ga", "N", "N", "N", "N", "N", "Al", "Al", "Al", "Al", "Al", "N", "N", "N", "N", "N", "Ga", "Ga", "Ga", "Ga", "Ga", "N", "N", "N", "N", "N", "Al", "Al", "Al", "Al", "Al", "N", "N", "N", "N", "N", "Ga", "Ga", "Ga", "Ga", "Ga", "N", "N", "N", "N", "N", "Al", "Al", "Al", "Al", "Al", "N", "N", "N", "N", "N", "Ga", "Ga", "Ga", "Ga", "Ga", "N", "N", "N", "N", "W", "W", "W", "W", "W", "W", "W", "W", "W", "W", "W", "W", "W", "W", "W", "W", "W", "W", "W", "W", "W", "W", "W", "W"], "cartesian_positions_angstrom": [[-4.908, 3.641, -14.909], [-7.409, 2.588, -14.88], [-2.251, 4.43, -14.885], [-7.535, -0.093, -14.869], [-2.249, 1.702, -14.852], [-4.824, 0.879, -14.838], [-7.642, 1.1, -13.086], [-4.912, 0.971, -12.72], [-6.214, -0.49, -12.657], [-4.088, 2.786, -12.633], [-0.59, 0.374, -12.596], [-3.202, -0.103, -12.565], [-1.423, 2.877, -12.425], [-0.032, 0.016, -10.591], [-6.299, -0.056, -10.534], [-4.691, 2.733, -10.568], [-3.161, 0.012, -10.453], [-1.565, 2.748, -10.406], [-6.29, 1.797, -9.989], [-4.726, -0.924, -9.853], [-7.845, -0.923, -9.831], [-3.16, 1.818, -9.825], [-1.585, 4.58, -9.817], [-6.293, 1.816, -7.96], [-4.72, -0.911, -7.88], [-7.862, -0.912, -7.872], [-3.152, 1.818, -7.866], [-1.566, 4.548, -7.863], [-6.289, 0.01, -7.332], [-4.734, 2.722, -7.325], [-7.848, 2.72, -7.317], [-1.573, 2.723, -7.308], [-3.15, -0.001, -7.304], [-6.291, 0.007, -5.43], [-3.146, -0.001, -5.413], [-4.725, 2.722, -5.426], [0.007, -0.002, -5.422], [-1.573, 2.724, -5.416], [-7.86, -0.907, -4.764], [-4.722, -0.909, -4.764], [-6.29, 1.815, -4.756], [-1.57, 4.541, -4.76], [-3.149, 1.817, -4.762], [-7.864, -0.908, -2.798], [-4.718, -0.908, -2.798], [-6.291, 1.816, -2.798], [-1.573, 4.54, -2.798], [-3.145, 1.816, -2.798], [-6.291, 0.0, -2.226], [-3.145, 0.0, -2.226], [-4.718, 2.724, -2.226], [0.0, 0.0, -2.226], [-1.573, 2.724, -2.226], [-6.291, 0.0, -0.334], [-3.145, 0.0, -0.334], [-4.718, 2.724, -0.334], [0.0, 0.0, -0.334], [-1.573, 2.724, -0.334], [-7.864, -0.908, 0.334], [-4.718, -0.908, 0.334], [-6.291, 1.816, 0.334], [-1.573, 4.54, 0.334], [-3.145, 1.816, 0.334], [-7.864, -0.908, 2.3], [-4.718, -0.908, 2.3], [-6.291, 1.816, 2.3], [-1.573, 4.54, 2.3], [-3.145, 1.816, 2.3], [-6.291, 0.0, 2.872], [-3.145, 0.0, 2.872], [-4.718, 2.724, 2.872], [0.0, 0.0, 2.872], [-1.573, 2.724, 2.872], [-6.293, -0.002, 4.761], [-3.134, 0.0, 4.764], [-4.713, 2.724, 4.76], [0.001, 0.007, 4.762], [-1.561, 2.724, 4.764], [-7.859, -0.909, 5.45], [-4.715, -0.903, 5.418], [-6.293, 1.817, 5.416], [-1.559, 4.537, 5.434], [-3.136, 1.821, 5.424], [-6.292, 1.818, 7.359], [-4.706, -0.896, 7.368], [-3.134, 1.825, 7.379], [-1.546, 4.532, 7.396], [0.011, 1.816, 7.425], [-4.732, 2.726, 7.929], [-3.121, 0.002, 7.93], [-6.266, 0.025, 7.972], [0.026, 5.436, 8.001], [-1.571, 2.723, 7.997], [-4.766, 2.728, 9.785], [-3.097, 0.004, 9.803], [-6.234, 0.041, 9.861], [-7.838, 2.706, 9.905], [-1.585, 2.708, 9.931], [-4.66, -0.924, 10.424], [-3.239, 1.803, 10.457], [-7.799, -0.901, 10.457], [-1.568, 4.553, 10.543], [-6.26, 1.831, 10.742], [-4.21, -1.078, 12.311], [-3.884, 1.631, 12.305], [-7.478, -0.843, 12.378], [-1.618, 4.576, 12.53], [-3.001, 3.0, 13.495], [-5.757, -1.088, 13.444], [-3.168, 0.225, 13.57], [-5.646, 1.78, 13.533], [-0.253, 3.443, 13.542], [-0.586, 0.71, 13.7], [-4.367, 3.636, 15.747], [-1.757, 1.811, 15.801], [-7.005, 2.655, 15.783], [-4.386, 0.895, 15.807], [-1.757, 4.505, 15.85], [-6.991, -0.058, 15.809], [-5.7, -0.942, 18.044], [-3.072, -0.023, 18.042], [-0.448, 0.881, 18.038], [-5.687, 1.796, 18.04], [-3.072, 2.698, 18.033], [-0.447, 3.609, 18.05], [-4.378, 3.612, 20.25], [-1.751, 4.514, 20.272], [-6.995, 2.693, 20.285], [-4.377, 0.878, 20.265], [-1.759, 1.785, 20.258], [-7.001, -0.033, 20.273]]}}], "notes_on_the_results": {"notes": ["in cell 1 the two interfaces together hold much more N than the semiconductor's formula gives, as the search could add and remove atoms; a real contact with less N to draw on could have another barrier", "the search could add or remove atoms at the chemical potentials given, as if from a reservoir, and the interface energy includes what that gained; had the two crystals been their only source, with pure elements left over or the alloy's proportions shifted, the same cells would give 2.79 J/m², or less if those elements reacted in turn"]}, "run_times": ["structure search with the learned potential PET-MAD, 3 runs (70 to 131 atoms): 364 to 419 s each on 16 vCPUs (AMD EPYC, Intel Xeon).", "r²SCAN relaxation in our DFT code (131 atoms): 272 s on 16 vCPUs (Intel Xeon).", "r²SCAN single point in our DFT code (131 atoms): 518 s on 16 vCPUs (AMD EPYC)."]}